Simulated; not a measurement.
{"formula": "ZnFe2O4", "space_group": "Fd-3m", "property": "the elastic constants, and the bulk, shear and Young's moduli, in a hybrid", "method": {"name": "small strains in a hybrid, starting from the crystal as relaxed in r²SCAN0", "program": "dft", "run_in": "r²SCAN0", "as_run": ["The DFT code strained the relaxed crystal in r²SCAN0. Its stresses aren't corrected for its coarse k-mesh, since r²SCAN may not hold this insulator's state."], "in_general": "The crystal is strained slightly along each independent direction, in the hybrid that relaxed it and its own magnetic order. Each cell's atoms are relaxed on a coarse k-mesh, and r²SCAN's change of stress on a fine one corrects for that, except in a magnetic or correlated insulator, or where a strain nearly closes r²SCAN's gap. The moduli are Hill's means at 0 K. The DFT code relaxes the crystal and each strained cell's atoms, and gives the stresses. Our own scripts combine them and fit the constants."}, "caution": "Some of these results are doubtful; see the notes after them.", "values": {"bulk_modulus_in_GPa": 201, "shear_modulus_in_GPa": 84, "Young's_modulus_in_GPa": 222}, "structure": {"origin_choice": 2, "cell": {"a": 8.394}, "sites": [["Zn", "8a", 0.125, 0.125, 0.125], ["Fe", "16d", 0.5, 0.5, 0.5], ["O", "32e", 0.2603, 0.2603, 0.2603]], "relaxed_in": "r²SCAN0", "starting_structure": "a measured one from the Crystallography Open Database"}, "notes_on_the_results": {"notes": ["The DFT code strained the relaxed crystal in r²SCAN0. Its stresses aren't corrected for its coarse k-mesh, since r²SCAN may not hold this insulator's state.", "Elastic constants in GPa (atoms relaxed under strains of about 1%): C₁₁ = 279, C₁₂ = 162, C₄₄ = 108.", "A polycrystal, by Hill's mean: bulk modulus 201 GPa, shear modulus 84.4 GPa, Young's modulus 222 GPa, Poisson's ratio 0.32."]}, "run_times": {"this_calculation": ["r²SCAN0 relaxation in a fixed cell for the elastic constants, 3 runs (14 atoms, 4×4×4 k-mesh, spin-polarised): from 1.7 min (2 steps) to 6.2 min (6 steps) on 16 vCPUs, summing to 14 min."]}}